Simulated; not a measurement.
{"formula": "SnS", "space_group": "Pnma", "property": "band gap's change with temperature", "method": {"name": "the non-adiabatic theory of Allen, Heine and Cardona, with r²SCAN's electrons and harmonic phonons from displaced atoms in a supercell", "program": "VASP 6.6.1, with our DFT code for the Born charges, the electronic permittivity and the expansion's effect on the gap; UPET 0.3.1 for the learned potentials; phonopy 4.13.0 to test the phonons; and our own scripts for the force constants, the longest polar waves, Fröhlich's estimate and the expansion", "known_error": "In our tests on tetrahedral group IV, III–V and II–VI semiconductors, 12 slopes near 300 K were typically 12% off measurement, mostly too gentle, and 15 zero-point shifts 40% off (most against the values in Miglio et al., arXiv:2011.12765), mostly too large in size, but other crystals may err far more: in LiH the method missed nearly all of the gap's measured fall from 0 to 300 K."}, "notes": ["Each shift, and each change of the cell, is from the static crystal, whose atoms are at rest. A band edge's shift is positive upward in energy. The edges' wave vectors are the ground state's, and a real or warm crystal may order its valleys otherwise. Excitons, spin–orbit coupling and the phonons' anharmonicity are left out.", "The thermal expansion is by the quasi-harmonic approximation to first order, in the learned potential PET-MAD, on a structure that the potential relaxed and DFT didn't. Its strains are put on the cell that is given, and DFT gives their effect on the gap.", "That expansion may be far off, as the learned potential that gives it has no dispersion, which layers, chains and molecules need.", "The phonons were calculated in one supercell, of 72 atoms and with one wave vector for its electrons, and interpolated to a mesh of 8×18×18, with a correction for longer polar waves.", "The vibrations are calculated without rVV10, in the cell that was relaxed with it.", "In our tests on layered HfS₂ and MoSe₂, the gap's fall from 0 to 300 K at a fixed lattice was a fifth and a half of the measured one (PMC9502516 and PMC8978178), and the expansion made both misses larger.", "The real gap of some compounds of divalent Sn widens with warming. If this is such a crystal, even the slope's sign may be wrong. After our tests, and with our DFT code, this method gave PbTe +0.03 meV/K in all and −0.08 at a fixed lattice, against a measured +0.3 to +0.5 (quoted in arXiv:1809.02643).", "Fröhlich's binding, αħω, is what the field of the polar phonons alone would give a carrier at its band edge, and is only for comparison. Its mass is the square of the mean of √m over directions and over the edge's bands, a polar phonon's energy from the edge.", "A band edge's k is in the reciprocal vectors of the cell that is given."], "caution": "Some of these results are doubtful; see the notes after them.", "structure": {"cell": {"a": 11.177, "b": 3.956, "c": 4.444}, "sites": [["Sn", "4c", 0.1186, 0.25, 0.1289], ["S", "4c", 0.3501, 0.25, 0.0154]], "relaxed_in": "r²SCAN+rVV10", "starting_structure": "a measured one from the Crystallography Open Database"}, "values": {"slope_at_300_K_meV_per_K": null, "zero_point_shift_meV": null, "shift_at_300_K_meV": null, "change_from_0_to_300_K_meV": null, "band_gap_at_300_K_in_r²SCAN+rVV10_eV": null, "by_vibrations_at_a_fixed_lattice": {"slope_at_300_K_meV_per_K": -0.34, "zero_point_shift_meV": -64, "shift_at_300_K_meV": -138}, "valence_edge_at_a_fixed_lattice": {"at": "a point near k = (0, 0, 0.46)", "slope_at_300_K_meV_per_K": 0.06, "zero_point_shift_meV": 23, "shift_at_300_K_meV": 35}, "conduction_edge_at_a_fixed_lattice": {"at": "a point near k = (0, 0.32, 0)", "slope_at_300_K_meV_per_K": -0.28, "zero_point_shift_meV": -41, "shift_at_300_K_meV": -104}, "frohlich_coupling": {"hole": 0.63, "electron": 0.46}, "frohlich_binding_meV": {"hole": 21, "electron": 15}, "frohlich_mass_m_e": {"hole": 0.5, "electron": 0.26}, "mean_electronic_permittivity": 12.5, "mean_static_permittivity": 27.6, "mean_polar_phonon_meV": 33, "mean_phonon_meV": 19, "rms_displacement_along_one_axis_pm": {"S": {"0 K": 5.6, "300 K": 11.6}, "Sn": {"0 K": 4.4, "300 K": 12.2}}}, "measured": ["The measured band gap is 1.16 eV, an indirect gap, at 20 K, by optical absorption, on a single crystal, taken here to be of the form with space group Pnma (Tołłoczko et al., arXiv:2409.17412, 2024).", "A measured gap includes the effects of vibrations and of spin–orbit coupling, which usually narrow it, and an optical one is lower again by the exciton's binding. Where the gap is indirect, a value that isn't said to be direct or indirect may be the lowest direct gap.", "Measured: electronic permittivity 14 (single crystal, along c, 300 K, oscillator fit to polarised far-infrared reflectivity).", "Measured: static permittivity 32 (orthorhombic, distorted NaCl)."], "ground_state": {"method": "r²SCAN+rVV10", "program": "our DFT code", "energy_above_hull_meV_per_atom": 0, "band_gap_eV": 0.98, "band_gap_with_spin_orbit_eV": 0.96, "magnetic_order": "none"}, "notes_on_the_results": {"notes": ["The crystal distorts, or has imaginary modes at rest or under a slight strain, in the learned potential PET-OMAD, which relaxes the structure in place of DFT.", "The expansion changes the volume by +0.16% at 0 K and +1.02% at 300 K, by which temperature it has changed a by +0.76%, b by +0.87% and c by −0.60%.", "That would move the gap by +31 meV at 0 K and +93 meV at 300 K, with a slope of +0.289 meV/K.", "With that expansion the gap's shifts at 0 and 300 K would be −33 and −45 meV, with a slope of −0.056 meV/K. Those totals are too unsure to be among the values, and the shifts at a fixed lattice aren't those of a real crystal.", "Halving that mesh moves the shifts at 0 and 300 K by 15 and 6 meV, and the slope by 0.05 meV/K.", "In VASP's runs for the vibrations, the gap between the wave vectors of the ground state's edges is 1.01 eV before any shift.", "The modes that slide and bend the layers are therefore rough, and so is the slope, which they feed.", "The remaining notes are on the crystal's structure and ground state.", "At its size, the gap in r²SCAN+rVV10 is typically 20 to 40% too narrow, by our tests, and can be under half the real one."]}, "run_times": {"this_property": ["Our DFT code, r²SCAN single point (8 atoms, 120 k-points): 4 s on 4 vCPUs (AMD EPYC).", "Our DFT code, r²SCAN DFPT permittivity and Born charges with their ground state (8 atoms, 120 k-points, 1,024-point k-mesh for the field's response in a reduced basis): 3.4 min on 16 vCPUs (AMD EPYC).", "The learned potential PET-OMAD, relaxation and elastic constants (8 atoms): 11 s on 4 vCPUs (Intel Xeon).", "The learned potential PET-MAD, relaxation, and quasi-harmonic phonons in supercells (8-atom unit cell): 85 s on 4 vCPUs (Intel Xeon).", "Our DFT code, r²SCAN+rVV10 single point, 4 runs (8 atoms, 210 k-points): 16 to 24 s each on 4 vCPUs (Intel Xeon), summing to 82 s.", "Our DFT code, r²SCAN+rVV10 single point with band energies, 8 runs (8 atoms, 50 k-points): from 8 s (bands at 1 k-point) to 16 s (bands at 16 k-points) on 4 vCPUs, summing to 1.7 min."]}}